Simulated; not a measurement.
{"material": "amorphous Zn₇₉In₁₃Sn₈ oxide", "nominal_atomic_percent": {"In": 6.06, "O": 53.38, "Sn": 3.73, "Zn": 36.83}, "how_its_cells_were_made": "The learned potential PET-MAD-S 1.6 cooled 6 melts of about 100 atoms (starting temperature 2200 to 2600 K) at 48 to 170 K/ps, with its pressure corrected to DFT's, to 45% of their starting temperature, and then to 300 K in a few ps. VASP, in r²SCAN+rVV10 without spin, then relaxed each glass's atoms and volume at 0 K. Springs kept the hot anions from pairing. So fast a quench leaves more disorder than a real glass has, and the composition may really crystallise or unmix.", "cell": "Number 5 of 6. One cell's values scatter about the glass's.", "atoms_in_the_cell": {"In": 6, "O": 54, "Sn": 4, "Zn": 37}, "structure": {"method": "A learned potential's quench, last relaxed in r²SCAN+rVV10 by our DFT code.", "cubic_cell_side_angstrom": 10.706, "positions_angstrom": {"In": [[10.4, 4.6, 6.6], [3.18, 7.35, 5.88], [1.29, 1.74, 4.17], [4.24, 2.45, 2.69], [3.22, 9.2, 3.24], [4.01, 9.03, 8.55]], "O": [[10.35, 0.54, 8.12], [9.95, 6.59, 7.31], [8.77, 4.46, 5.05], [2.19, 6.23, 7.28], [4.88, 9.86, 2.11], [6.18, 2.25, 7.6], [5.38, 1.28, 10.06], [4.26, 5.99, 9.55], [0.5, 5.66, 5.01], [2.35, 1.29, 8.86], [9.04, 3.47, 7.94], [8.68, 2.32, 10.69], [2.74, 3.25, 3.99], [10.23, 2.01, 3.08], [7.97, 10.33, 9.24], [7.2, 7.07, 9.66], [0.99, 3.9, 8.24], [8.4, 4.51, 2.14], [6.34, 2.01, 2.18], [7.31, 9.51, 6.79], [6.37, 6.8, 1.8], [5.95, 3.9, 4.74], [2.7, 9.43, 10.22], [9.4, 7.31, 3.67], [0.15, 2.6, 5.84], [1.68, 8.2, 4.59], [0.42, 0.51, 0.04], [5.0, 1.25, 4.45], [4.84, 7.68, 7.22], [4.26, 9.07, 5.05], [0.71, 8.43, 1.36], [9.49, 5.97, 10.44], [0.49, 3.43, 0.38], [3.1, 1.39, 1.35], [3.49, 7.44, 2.01], [0.73, 5.63, 2.42], [8.37, 8.7, 1.2], [2.14, 0.76, 5.88], [6.61, 4.17, 10.24], [4.89, 4.4, 2.07], [4.61, 0.14, 7.62], [7.37, 9.69, 3.77], [1.61, 6.28, 9.95], [8.15, 1.4, 5.57], [1.64, 10.57, 3.29], [10.02, 9.29, 5.97], [3.67, 5.78, 4.58], [3.52, 3.42, 7.19], [6.56, 7.01, 4.49], [3.48, 3.46, 9.9], [7.04, 5.48, 7.41], [10.48, 8.72, 9.21], [2.01, 9.07, 7.58], [5.32, 9.13, 10.17]], "Sn": [[1.18, 10.27, 9.09], [4.31, 2.03, 8.56], [2.69, 4.96, 8.71], [7.65, 7.92, 2.93]], "Zn": [[9.7, 5.29, 3.48], [10.08, 3.47, 9.52], [7.67, 5.61, 0.47], [7.25, 8.89, 10.3], [6.75, 3.86, 2.87], [9.63, 2.97, 1.55], [5.09, 8.08, 1.03], [5.77, 6.48, 8.48], [0.84, 10.39, 1.63], [0.85, 7.29, 8.3], [1.95, 5.08, 3.82], [6.17, 0.28, 3.09], [0.48, 5.37, 0.55], [8.43, 10.18, 5.27], [4.29, 0.05, 0.44], [9.14, 9.44, 7.82], [9.86, 7.9, 0.23], [1.18, 9.78, 5.8], [6.59, 0.23, 8.02], [6.07, 8.43, 5.78], [4.82, 4.66, 0.16], [4.88, 6.13, 3.07], [4.08, 4.01, 5.41], [6.34, 2.18, 5.61], [2.31, 7.66, 0.44], [10.27, 7.39, 5.51], [6.77, 2.3, 0.26], [0.63, 7.52, 3.04], [9.4, 1.77, 7.03], [9.14, 2.67, 4.47], [4.0, 0.2, 5.74], [7.15, 3.79, 8.37], [8.57, 6.39, 8.56], [1.96, 2.24, 0.05], [1.62, 2.23, 7.22], [9.31, 0.68, 10.04], [7.1, 5.38, 5.49]]}}, "density": {"method": "The volume that VASP's r²SCAN+rVV10 gave after the learned potential's quench.", "known_error": "It was 4% from the measured density (root mean square) in 45 oxide glasses and dense films.", "g_per_cm3": 6.02}, "thermal_conductivity": {"method": "Calculated by the harmonic theory of Allen and Feldman, in r²SCAN+rVV10 without spin, by our plane-wave PAW DFT code. That relaxed the cell's atoms again at its volume, to 0.003 eV/Å, and found its force constants by perturbation theory, at 500 eV and Γ. They were interpolated to 4×4×4 wavevectors, with the long-ranged forces of the Born charges. A mode's diffusivity sums its couplings to the others by the heat flux, and we gave that sum's delta function a Gaussian's standard deviation of 0.95 meV, which is four spacings of the lower half of the modes. The modes have Bose–Einstein statistics, and the structure is frozen at every temperature. Anharmonicity, the long free paths of sound waves, any electrons' heat and a film's interfaces are left out.", "known_error": "It usually reads low, and it failed its check on films. For about 55 bulk oxide glasses at room temperature, it gave a median 0.8 of the measured value, and 0.65 to 1.1 for eight in ten. About a quarter of those were measured as diffusivities, which we multiplied by our own heat capacities. For 19 oxide and nitride films the median was 0.8 too, but that range was 0.5 to 1.6, and it predicted the changes between one laboratory's films no better than assuming none. In–Zn and In–Ga–Zn oxides read 0.45 to 0.75, and no oxide of Hf or Zr could be checked. Other temperatures are nearly unchecked, and the cold values can be much lower still, as Si₃N₄'s was at 100 K.", "cautions": ["Some of these results are doubtful; see the notes after them."], "at_300_k_w_per_m_k": 0.841, "along_x_y_and_z_at_300_k_w_per_m_k": [0.845, 0.787, 0.89], "by_temperature_w_per_m_k": {"100 K": 0.495, "150 K": 0.638, "200 K": 0.733, "250 K": 0.797, "300 K": 0.841, "400 K": 0.892, "500 K": 0.92, "600 K": 0.936}, "notes_on_the_results": {"cautions": ["In this cell, the Bragg reflections are near or over our limit for a glass, so there may be some crystalline order."]}}, "dielectric_response": {"method": "Perturbation theory in r²SCAN+rVV10 by our DFT code, on a shifted 2×2×2 mesh, with the ions' part from the harmonic modes at Γ. One soft mode can dominate that part in a cell.", "known_error": "These weren't themselves checked against measurements. In 356 oxide cells both constants were a median 2% above those of a method in VASP, whose static constant erred by about 25% against measured oxides. That one was 1.6 to 1.8 times too high for five of nine films with much La or Zr, and only 0.4 to 0.6 of the four highest measured constants, those of Nb₂O₅, SrTa₂O₆, LaLuO₃ and a bismuth borate.", "electronic_dielectric_constant": 4.41, "static_dielectric_constant": 13.0, "mean_born_charges_e": {"In": 3.17, "O": -2.09, "Sn": 3.9, "Zn": 2.12}}, "notes_on_the_results": {"remarks": ["2 of the 6 melts showed Bragg peaks at first, and ended amorphous only when cooled again, faster."]}, "run_times": ["r²SCAN+rVV10 relaxation, perturbation theory with a field and Allen–Feldman sums in our DFT code (101 atoms): 615 s on 16 vCPUs (AMD EPYC)."]}